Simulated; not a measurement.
{"formula": "C13H17NO4", "space_group": "P-1", "property": "electric field gradients and quadrupole couplings", "method": {"name": "r²SCAN+rVV10", "program": "dft", "known_error": "In our tests on 74 crystals, 83 quadrupole couplings of various elements lay typically 10% from the measured ones, and within 25% four times in five, though small ones can be far off."}, "notes": ["The gradients are for atoms at rest. Vzz is the tensor's principal value of largest size. A coupling is the size of eQVzz/h, for the isotope's tabulated quadrupole moment Q (Stone, IAEA, INDC(NDS)-0833, 2021). A site's number counts its element's sites in the structure's order.", "Our tests had no ²H, and no ¹⁴N in a molecule. Where water or a CH₃, NH₃ or NH₄ group turns, a measured coupling is an average, and can be far smaller.", "The remaining notes are on the crystal's structure and ground state.", "In a crystal of molecules, the gap in r²SCAN+rVV10 was typically 35 to 45% narrower than by G₀W₀ in our tests."], "caution": "Some of these results are doubtful; see the notes after them.", "structure": {"cell": {"a": 7.91, "b": 8.182, "c": 9.873, "alpha": 103.99, "beta": 96.71, "gamma": 96.07}, "sites": [["C", "2i", 0.0086, 0.0609, 0.2938], ["C", "2i", 0.0482, 0.7329, 0.4876], ["C", "2i", 0.0946, 0.8108, 0.6315], ["C", "2i", 0.1454, 0.6177, 0.4169], ["C", "2i", 0.1562, 0.1409, 0.2315], ["C", "2i", 0.1966, 0.3229, 0.0751], ["C", "2i", 0.2199, 0.4776, 0.9048], ["C", "2i", 0.2389, 0.7687, 0.7038], ["C", "2i", 0.2637, 0.0023, 0.1754], ["C", "2i", 0.2888, 0.5764, 0.4903], ["C", "2i", 0.335, 0.6511, 0.634], ["C", "2i", 0.4134, 0.1686, 0.6302], ["C", "2i", 0.4706, 0.8348, 0.2387], ["H", "2i", 0.0236, 0.8398, 0.9401], ["H", "2i", 0.0665, -0.0054, 0.3672], ["H", "2i", 0.0648, 0.236, 0.5691], ["H", "2i", 0.0742, 0.0352, 0.7916], ["H", "2i", 0.1101, 0.5595, 0.3047], ["H", "2i", 0.1575, 0.4667, 0.7984], ["H", "2i", 0.2382, 0.2389, 0.3153], ["H", "2i", 0.2161, 0.6045, 0.9709], ["H", "2i", 0.2777, 0.829, 0.8154], ["H", "2i", 0.353, 0.4545, 0.9045], ["H", "2i", 0.3656, 0.4882, 0.4343], ["H", "2i", 0.318, 0.055, 0.5942], ["H", "2i", 0.3481, 0.2811, 0.653], ["H", "2i", 0.3801, 0.7179, 0.1981], ["H", "2i", 0.4466, 0.621, 0.6931], ["H", "2i", 0.4592, 0.1442, 0.846], ["H", "2i", 0.4875, 0.1771, 0.5453], ["O", "2i", 0.1217, 0.3517, 0.9548], ["O", "2i", 0.2464, 0.9218, 0.0525], ["O", "2i", 0.3409, 0.3875, 0.1343], ["O", "2i", 0.3721, 0.9758, 0.2776], ["N", "2i", 0.09, 0.2152, 0.1219]], "relaxed_in": "r²SCAN+rVV10", "starting_structure": "a measured one from the Crystallography Open Database"}, "values": {"sites": {"C1": {"Vzz_1e21_V_per_m2": 1.16, "asymmetry": 0.73}, "C2": {"Vzz_1e21_V_per_m2": 2.66, "asymmetry": 0.26}, "C3": {"Vzz_1e21_V_per_m2": 2.63, "asymmetry": 0.5}, "C4": {"Vzz_1e21_V_per_m2": 2.94, "asymmetry": 0.17}, "C5": {"Vzz_1e21_V_per_m2": 2.34, "asymmetry": 0.6}, "C6": {"Vzz_1e21_V_per_m2": -2.33, "asymmetry": 0.95}, "C7": {"Vzz_1e21_V_per_m2": 5.06, "asymmetry": 0.03}, "C8": {"Vzz_1e21_V_per_m2": 2.93, "asymmetry": 0.13}, "C9": {"Vzz_1e21_V_per_m2": 3.73, "asymmetry": 0.91}, "C10": {"Vzz_1e21_V_per_m2": 2.9, "asymmetry": 0.18}, "C11": {"Vzz_1e21_V_per_m2": 3.2, "asymmetry": 0.01}, "C12": {"Vzz_1e21_V_per_m2": 0.81, "asymmetry": 0.53}, "C13": {"Vzz_1e21_V_per_m2": 5.21, "asymmetry": 0.08}, "H1": {"Vzz_1e21_V_per_m2": 3.19, "asymmetry": 0.21, "isotope": "2H", "quadrupole_coupling_size_MHz": 0.22, "highest_NQR_line_MHz": 0.177}, "H2": {"Vzz_1e21_V_per_m2": 2.7, "asymmetry": 0.04, "isotope": "2H", "quadrupole_coupling_size_MHz": 0.187, "highest_NQR_line_MHz": 0.142}, "H3": {"Vzz_1e21_V_per_m2": 2.88, "asymmetry": 0.07, "isotope": "2H", "quadrupole_coupling_size_MHz": 0.199, "highest_NQR_line_MHz": 0.153}, "H4": {"Vzz_1e21_V_per_m2": 2.66, "asymmetry": 0.04, "isotope": "2H", "quadrupole_coupling_size_MHz": 0.184, "highest_NQR_line_MHz": 0.14}, "H5": {"Vzz_1e21_V_per_m2": 2.91, "asymmetry": 0.07, "isotope": "2H", "quadrupole_coupling_size_MHz": 0.201, "highest_NQR_line_MHz": 0.154}, "H6": {"Vzz_1e21_V_per_m2": 2.81, "asymmetry": 0.09, "isotope": "2H", "quadrupole_coupling_size_MHz": 0.194, "highest_NQR_line_MHz": 0.15}, "H7": {"Vzz_1e21_V_per_m2": 2.68, "asymmetry": 0.05, "isotope": "2H", "quadrupole_coupling_size_MHz": 0.185, "highest_NQR_line_MHz": 0.141}, "H8": {"Vzz_1e21_V_per_m2": 2.7, "asymmetry": 0.09, "isotope": "2H", "quadrupole_coupling_size_MHz": 0.187, "highest_NQR_line_MHz": 0.144}, "H9": {"Vzz_1e21_V_per_m2": 2.79, "asymmetry": 0.06, "isotope": "2H", "quadrupole_coupling_size_MHz": 0.193, "highest_NQR_line_MHz": 0.148}, "H10": {"Vzz_1e21_V_per_m2": 2.72, "asymmetry": 0.09, "isotope": "2H", "quadrupole_coupling_size_MHz": 0.188, "highest_NQR_line_MHz": 0.145}, "H11": {"Vzz_1e21_V_per_m2": 2.91, "asymmetry": 0.05, "isotope": "2H", "quadrupole_coupling_size_MHz": 0.201, "highest_NQR_line_MHz": 0.154}, "H12": {"Vzz_1e21_V_per_m2": 2.78, "asymmetry": 0.03, "isotope": "2H", "quadrupole_coupling_size_MHz": 0.192, "highest_NQR_line_MHz": 0.146}, "H13": {"Vzz_1e21_V_per_m2": 2.81, "asymmetry": 0.03, "isotope": "2H", "quadrupole_coupling_size_MHz": 0.194, "highest_NQR_line_MHz": 0.147}, "H14": {"Vzz_1e21_V_per_m2": 2.66, "asymmetry": 0.08, "isotope": "2H", "quadrupole_coupling_size_MHz": 0.184, "highest_NQR_line_MHz": 0.141}, "H15": {"Vzz_1e21_V_per_m2": 2.74, "asymmetry": 0.06, "isotope": "2H", "quadrupole_coupling_size_MHz": 0.19, "highest_NQR_line_MHz": 0.145}, "H16": {"Vzz_1e21_V_per_m2": 2.68, "asymmetry": 0.09, "isotope": "2H", "quadrupole_coupling_size_MHz": 0.185, "highest_NQR_line_MHz": 0.143}, "H17": {"Vzz_1e21_V_per_m2": 2.79, "asymmetry": 0.03, "isotope": "2H", "quadrupole_coupling_size_MHz": 0.192, "highest_NQR_line_MHz": 0.146}, "O1": {"Vzz_1e21_V_per_m2": 16.4, "asymmetry": 0.6, "isotope": "17O", "quadrupole_coupling_size_MHz": 10.1, "highest_NQR_line_MHz": 2.87}, "O2": {"Vzz_1e21_V_per_m2": -14.5, "asymmetry": 0.07, "isotope": "17O", "quadrupole_coupling_size_MHz": 8.96, "highest_NQR_line_MHz": 2.68}, "O3": {"Vzz_1e21_V_per_m2": -13.0, "asymmetry": 0.46, "isotope": "17O", "quadrupole_coupling_size_MHz": 8.05, "highest_NQR_line_MHz": 2.32}, "O4": {"Vzz_1e21_V_per_m2": 14.8, "asymmetry": 0.29, "isotope": "17O", "quadrupole_coupling_size_MHz": 9.18, "highest_NQR_line_MHz": 2.71}, "N": {"Vzz_1e21_V_per_m2": -9.39, "asymmetry": 0.26, "Vzz_axis": "at 84° to the line to its nearest atom, an H", "isotope": "14N", "quadrupole_coupling_size_MHz": 4.64, "highest_NQR_line_MHz": 3.79}}}, "ground_state": {"method": "r²SCAN+rVV10", "program": "dft", "energy_above_hull_meV_per_atom": 157, "magnetic_order": "none"}, "notes_on_the_results": {"notes": ["By Löwdin's projections, N's p orbital along the axis of Vzz holds 1.67 electrons, and the two across it 1.22 each on average. These counts move charge from anions to cations, so they compare only between sites with like neighbours, and to about 0.03 electron. In our tests such counts followed large changes of a gradient, but not always those of about 10%.", "Where the asymmetry is near 1, Vzz's sign and axis say little.", "The remaining notes are on the crystal's structure and ground state.", "Its volume ends 8% smaller and its cell's b ends 7% shorter than in the measured structure from which it began. The calculation leaves out thermal and zero-point expansion."]}, "run_times": {"this_property": ["r²SCAN+rVV10 single point with electric field gradients (70 atoms, 75 k-points): 23 s on 16 vCPUs (AMD EPYC).", "r²SCAN+rVV10 single point (70 atoms, 75 k-points): 61 s on 16 vCPUs (Intel Xeon).", "Together these used 22 vCPU-minutes."]}}